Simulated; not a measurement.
{"formula": "YZrMn4Ge4", "space_group": "P4/mmm", "property": "magnetic ground state among collinear orders", "method": {"name": "r²SCAN", "program": "dft", "known_error": "On metals of V to Ni other than oxides and halides in our tests, it told rightly whether a magnet has a net moment or is an antiferromagnet in 82 of 96, made strong magnets' net moments 14% too large on average, and gave moments to 13 of 22 that have no magnetic order. Its competing phases and elements may have used any of our builds. Put on one zero, their energies agreed within 0.13 meV per atom in nine of ten, but about one magnetic run in fifty ended in another state."}, "notes": ["The moments are spins alone, and a site's is that within a sphere whose radius is about 0.4 of its atom's shortest bond.", "Plain r²SCAN's moments in the antiferromagnetic metals that we tested were about right where the measured ones are large, but 1 to 2 μB too high where those are about 2 μB or less. Plain r²SCAN also gives moments, small or large, to many metals that have no magnetic order.", "r²SCAN's large moments on Mn made several metals' volumes over 5% too large in our tests."], "caution": "Some of these results are doubtful; see the notes after them.", "values": {"magnetic_order": "antiferromagnetic", "kind_of_order_is_decided_in_this_method": true, "net_moment_μB_per_formula_unit": 0.0, "site_moments_μB": {"Mn": [3.41, -3.41]}, "list_of_orders": [{"order": "the ground state's order (spins opposed in all of the Mn–Mn pairs at 2.80 Å, none at 5.40 Å and none at 5.61 Å)", "energy_meV_per_magnetic_atom": -38}, {"order": "parallel spins", "energy_meV_per_magnetic_atom": 0}, {"order": "spins opposed in none of the Mn–Mn pairs at 2.80 Å, none at 5.40 Å and all at 5.61 Å", "energy_meV_per_magnetic_atom": 12.9}, {"order": "spins opposed in none of the Mn–Mn pairs at 2.80 Å, all at 5.40 Å and all at 5.61 Å", "energy_meV_per_magnetic_atom": 15.1}]}, "structure": {"cell": {"a": 3.956, "c": 11.007}, "sites": [["Y", "1a", 0, 0, 0], ["Zr", "1d", 0.5, 0.5, 0.5], ["Mn", "4i", 0, 0.5, 0.2549], ["Ge", "2g", 0, 0, 0.3903], ["Ge", "2h", 0.5, 0.5, 0.1161]], "relaxed_in": "r²SCAN", "starting_structure": "a calculated one, made by putting other elements into a structure from the Materials Project or the Crystallography Open Database and relaxing it with the learned potential PET-OMat"}, "ground_state": {"method": "r²SCAN", "program": "dft", "energy_above_hull_meV_per_atom": 58}, "notes_on_the_results": {"notes": ["By their coarse meshes of k-points, the list's energies can be several meV off.", "Spins are opposed in all of the Mn–Mn pairs at 2.80 Å and in none at 3.96 Å. The spins form alternating (100) layers, 2.0 Å apart.", "This is the lowest state found from 25 collinear starts. The list's distances and energies, per Mn, are from rougher runs with fewer k-points, on one structure close to the final one. With the two compared states relaxed and with the full k-points, this state lies 33 meV per Mn below parallel spins. The list leaves out further states, from +49 up."]}}